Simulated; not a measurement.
{"step": "Hf(NH2)I* + H* → Hf(NH2)* + HI*", "face": "HfN(100)", "about": "Part of a network of reactions for the thermal atomic layer deposition of HfN on itself. The slab was cut from the crystal at rev-vdW-DF2's lattice (a = 4.529 Å), and is 6.9 Å thick, with its lowest 50% of atoms held and Hf and N outermost. In rev-vdW-DF2 it had the lowest surface energy of 6 endings with the film's own formula, of 6 low-index faces that aren't polar, each in its smallest cell. In rev-vdW-DF2's tests of this slab with Cl, CO and an adatom, a finer k-mesh than the energies' moved an energy of adsorption by up to 0.02 eV (1.1%), a wider cell (where the site was the same) by 0.01 eV (0.6%), and more held layers by 0.07 eV (3.0%), where the percentages are of those energies' mean size. Its low work function can bring the program's warning of density in the vacuum, but 7.5 Å more vacuum moved the energies of NH₃, NH₂ and Br by at most 0.001 eV (0.1% of their binding). Vibrations are taken on a rigid slab, so by the reduced mass the stretch of a bond to one of its N, other than H's, can be a quarter or more too low.", "method": "Plane-wave PAW DFT in our DFT code. rev-vdW-DF2 made the structures and vibrations, from starts that learned potentials proposed, and r²SCAN+rVV10, optB88-vdW and RPBE are single points on those structures. optB88-vdW is close kin to rev-vdW-DF2, so their agreement shows little, and RPBE has no dispersion, so it binds large fragments too weakly. A star marks what is adsorbed. Each fragment is alone in its cell on a clean face, where a film that grows is crowded and rough. Energies are electronic, with no zero-point energy unless they say so. The slab is Hf40N40, with its lowest 40 atoms held, in a cell of 1.03 nm² by 22.5 Å, with a dipole correction. Its k-mesh is 2×2 shifted for structures and 3×3 for energies, which are extrapolated from a Gaussian smearing of 0.2 eV. Each energy had a search for lower electronic states. rev-vdW-DF2's also tested for a magnet, and the other methods have spin only where it found one. Wavenumbers are with the slab held still, so by the reduced mass the stretch of a bond to one of its atoms is too low, by up to about half where that atom is much the lighter. Reactants and products are each at their lowest found, and apart, from runs that aren't among those timed here. Atoms count as bonded within 1.22 times the sum of their covalent radii plus 0.1 Å, and hollows of different stacking aren't told apart.", "search": "The learned potential PET-MAD began 36 scans and 80 guesses with the bonds half made, and refined the lowest. DFT tried 1 of the lowest paths, and a lower one may exist. Moves between sites and conformers are taken to be faster than the step. One calculator jumped between all these structures, which is the likely cause of any warning on its trajectory's energy.", "known_errors": ["Against 15 barriers of small molecules on Ru, Rh, Ir and NiAl, derived from measurements (three are those of functionals that match molecular beams, one of them RPBE), the mean absolute error was 0.41 eV (46% of the mean size) in rev-vdW-DF2, 0.50 (55%) in r²SCAN+rVV10, 0.35 (39%) in optB88-vdW and 0.16 (18%) in RPBE. On average rev-vdW-DF2 put the 7 from the gas 0.56 eV (77%) too low, the 5 splittings on the surface 0.29 eV (31%) too low and the 3 recombinations 0.28 eV (22%) too high. In rev-vdW-DF2, 29 differences between them of over 0.2 eV (0.87 on average) were 58% off, and 86% had the right sign. So rev-vdW-DF2 missed our pass mark (0.2 eV and 25%, with differences under 50% off and 85% right in sign). RPBE met it. Trends between faces are barely tested. No measured case had a halogen, a precursor or a large ligand, or was on Mo or a silicide.", "In all 26 whole reactions that were checked against tabulated enthalpies (of metal halides, carbonyls and RuO₄), all four methods put the way from the gaseous precursor to the film too far uphill, by a mean 1.6 to 1.9 eV a molecule (47% to 57% of the mean size). Their spread doesn't show this error, and how it's shared among the steps is unknown.", "A random 162 steps were searched again on PET-MAD alone, about three times as hard and from another seed. In rev-vdW-DF2 its top was over 0.1 eV lower (about 14% of a typical barrier) in 24, and that much higher in 11. Only 10 of the lower ones were converged saddles that lead to the products, and those were at most 0.5 eV lower.", "As a test of the program alone, VASP made r²SCAN+rVV10 single points on the same structures for 1099 steps of smaller fragments without spin. Its barriers differed from our DFT code's by a mean 0.004 eV (0.6% of their mean size), and by at most 0.03."], "outcome": "On the lowest proposed path DFT couldn't converge this step's saddle, so the barrier is only an estimate, which may be too high or too low. The top is no stationary point: DFT relaxed it with its reacting coordinates held where PET-MAD's path was highest, and with springs on any other bond within the adsorbate that was about to part. ", "in_rev-vdW-DF2": {"apart": {"Hf(NH2)I*": "Hf to 4 Hf and 1 N; I to 1 Hf; N to 1 Hf", "H*": "H to 1 Hf", "Hf(NH2)*": "Hf to 4 Hf and 1 N; N to 1 Hf"}, "at_the_top": {"bonds_to_the_slab_Å": {"Hf1–N(s)": [2.07], "Hf1–Hf(s)": [3.05, 3.08, 3.11, 3.16], "I2–Hf(s)": [3.02], "N3–Hf(s)": [2.31]}, "own_bonds_Å": {"Hf1–N3": 2.13, "N3–H4": 1.03, "N3–H5": 1.03, "I2–H6": 1.71}, "bader_charge_e": -0.32, "bader_charges_e": {"Hf1": 0.85, "I2": -0.27, "N3": -1.36, "H4": 0.35, "H5": 0.34, "H6": -0.23}, "work_function_eV": {"clean": 2.87, "with_it": 3.19}, "d_band_centre_of_the_bonded_atoms_when_clean_eV": 1.44, "largest_move_of_a_slab_atom_Å": 0.14, "wavenumbers_cm-1": "356i 185i 17 55 66 83 124 141 156 314 443 485 585 630 1149 1442 3190 3361", "structure_Å": "Hf1 0.00 0.00 2.03; I2 -4.78 0.27 2.90; N3 1.84 -1.04 2.28; H4 2.64 -0.53 2.69; H5 1.82 -1.99 2.68; H6 -3.18 0.53 2.36; Hf(s) -2.13 0.98 -0.01; Hf(s) -1.11 -2.11 -0.04; Hf(s) 2.00 -1.10 -0.03; Hf(s) 0.98 2.02 -0.04; N(s) -0.06 -0.05 -0.04; Hf(s) -5.14 -0.06 -0.09"}}, "notes": ["HI* has no energy, as it relaxed to H* + I*."], "doubts": ["Some of these results are doubtful; see the notes after them."], "notes_on_the_results": {"doubts": ["No minimum was found for HI on this face, so the barrier leaves out the products. With HI as a gas they lie 3.87 eV above the reactants in rev-vdW-DF2, and 1.15 eV above this top, so freeing it takes at least that much more."]}, "run_times": ["a search for a fragment's poses with the learned potential PET-MAD (85 atoms): 353 s on 16 vCPUs (AMD EPYC).", "a search for a step's saddles with the learned potential PET-MAD (86 atoms): 1,133 s on 16 vCPUs (AMD EPYC).", "rev-vdW-DF2 search for a saddle and its ends in our DFT code, with the learned potential PET-MAD choosing the steps (86 atoms): 328 s on 16 vCPUs (Intel Xeon).", "rev-vdW-DF2 relaxation of a slab in our DFT code (80 atoms): 41 s on 16 vCPUs (AMD EPYC).", "rev-vdW-DF2 single point on a slab in our DFT code, with a search for lower electronic states, 3 runs (80 to 86 atoms): 29 to 457 s each on 16 vCPUs (AMD EPYC).", "r²SCAN+rVV10 single point on a slab in our DFT code, with a search for lower electronic states, 2 runs (80 to 86 atoms): 239 to 399 s each on 16 vCPUs (AMD EPYC, Intel Xeon).", "optB88-vdW single point on a slab in our DFT code, with a search for lower electronic states, 2 runs (80 to 86 atoms): 71 to 164 s each on 16 vCPUs (Intel Xeon).", "RPBE single point on a slab in our DFT code, with a search for lower electronic states, 2 runs (80 to 86 atoms): 51 to 58 s each on 16 vCPUs (AMD EPYC, Intel Xeon).", "rev-vdW-DF2 force constants of an adsorbate by finite differences in our DFT code (86 atoms): 911 s on 16 vCPUs (AMD EPYC)."]}